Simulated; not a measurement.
{"formula": "Ti(CO3)2", "space_group": "P2_1/c", "property": "Seebeck coefficient against doping and temperature", "of": {"carriers": "electrons"}, "method": {"name": "Boltzmann equation at a constant relaxation time, on HSE06's bands with spin–orbit coupling, as our own script fitted them to its levels and r²SCAN's", "program": "The DFT code and BoltzTraP2 26.3.1", "known_error": "In our only tests with gaps over 1 eV in r²SCAN, on three oxides and TiCoSb, whose gaps reach 2.2 eV, it fell short of all 14 measured coefficients, typically by a third. Our checks add no k-points between the lines that a note describes, so a value can occasionally be off by several times what they show, above all where many bands cross near an edge, as in a supercell."}, "notes": ["Each mass is that of one parabolic band with as many electrons and the same conductivity or Seebeck coefficient.", "The values without an axis are for grains of all orientations side by side. In so low a symmetry the axes are the conductivity's principal ones, which are found anew at each doping and temperature.", "While one sign of carrier conducts, the coefficient depends on how the relaxation time changes with energy, and not on its length. The second set of values has scattering in proportion to the density of states, which in doped crystals missed measurements by more, nearly always falling short, and sometimes had the wrong sign.", "The highest power factor is sought among the dopings of 10¹⁷ to 10²¹ per cm³ that give the coefficient the carriers' own sign, and leave the Fermi level within 0.5 eV of the gap.", "Doping only moves the Fermi level in the static crystal's bands, which is crude at 10²¹ per cm³. Phonon drag and polarons are left out, and whether the crystal can be so doped or so heated isn't calculated.", "The remaining notes are on the crystal's structure and ground state.", "The gap in r²SCAN is typically 20 to 30% too narrow, by our tests."], "structure": {"cell": {"a": 4.716, "b": 8.043, "c": 6.383, "beta": 120.23}, "sites": [["Ti", "2a", 0, 0, 0], ["C", "4e", 0.3687, 0.1926, 0.7989], ["O", "4e", 0.2077, 0.0734, 0.8235], ["O", "4e", 0.2385, 0.1622, 0.2451], ["O", "4e", 0.3503, 0.6704, 0.6759]], "relaxed_in": "r²SCAN", "starting_structure": "a calculated one from the Open Quantum Materials Database"}, "values": {"net_doping_per_cm3": [1e+18, 1e+19, 1e+20, 1e+21], "seebeck_coefficient_microvolt_per_K": {"300 K": [-485, -290, -119, -32], "600 K": [-580, -382, -196, -70], "900 K": [-640, -442, -251, -103]}, "seebeck_coefficient_with_scattering_by_density_of_states_microvolt_per_K": {"300 K": [-436, -242, -78, 5], "600 K": [-522, -325, -140, -4], "900 K": [-573, -375, -183, -23]}, "seebeck_coefficient_by_axis_microvolt_per_K": {"best conducting": {"300 K": [-484, -289, -121, -36], "600 K": [-582, -385, -198, -72], "900 K": [-643, -445, -254, -102]}, "second": {"300 K": [-487, -291, -118, -29], "600 K": [-578, -381, -194, -71], "900 K": [-640, -442, -251, -109]}, "third": {"300 K": [-484, -289, -118, -30], "600 K": [-577, -380, -192, -62], "900 K": [-635, -437, -245, -92]}}, "conductivity_over_relaxation_time_1e18_per_ohm_m_s": {"300 K": [0.03, 0.29, 2.8, 20], "600 K": [0.027, 0.27, 2.6, 19], "900 K": [0.024, 0.24, 2.3, 17]}, "conductivity_over_relaxation_time_by_axis_1e18_per_ohm_m_s": {"best conducting": {"300 K": [0.036, 0.35, 3.3, 25], "600 K": [0.032, 0.32, 3.1, 24], "900 K": [0.029, 0.29, 2.8, 21]}, "second": {"300 K": [0.035, 0.35, 3.3, 22], "600 K": [0.032, 0.32, 3.0, 22], "900 K": [0.028, 0.28, 2.7, 20]}, "third": {"300 K": [0.018, 0.18, 1.7, 11], "600 K": [0.016, 0.16, 1.6, 11], "900 K": [0.014, 0.14, 1.4, 9.6]}}, "fermi_level_above_the_conduction_band_bottom_eV": {"300 K": [-0.08, -0.02, 0.07, 0.31], "600 K": [-0.22, -0.1, 0.04, 0.29], "900 K": [-0.39, -0.21, -0.01, 0.26]}, "conductivity_mass_in_electron_masses": {"300 K": [0.95, 0.96, 1.0, 1.4], "600 K": [1.0, 1.1, 1.1, 1.5], "900 K": [1.2, 1.2, 1.2, 1.7]}, "seebeck_mass_in_electron_masses": {"300 K": [0.94, 0.94, 0.96, 1.1], "600 K": [0.98, 0.98, 0.99, 1.2], "900 K": [1.0, 1.0, 1.1, 1.2]}, "highest_power_factor_over_relaxation_time_1e10_W_per_m_K2_s": {"300 K": 4.0, "600 K": 11, "900 K": 19}, "doping_at_that_power_factor_per_cm3": {"300 K": 8e+19, "600 K": 2e+20, "900 K": 5e+20}, "seebeck_coefficient_at_that_power_factor_microvolt_per_K": {"300 K": -133, "600 K": -140, "900 K": -138}, "gap_of_these_bands_eV": 3.53}, "ground_state": {"method": "r²SCAN", "program": "dft", "energy_above_hull_meV_per_atom": 47, "magnetic_order": "none"}, "notes_on_the_results": {"notes": ["The bands are r²SCAN's, corrected by a fit to HSE06's own levels at 42 k-points. Near the edges the fit misses a point that is left out of it by about 4 meV, on average.", "The bands have a gap of 3.53 eV, against a gap of 2.32 eV in r²SCAN with spin–orbit coupling.", "Within 0.3 eV of their bottom, the conduction bands have minima at Γ (one valley).", "The sums count the calculated bands' states within 1.2 eV of the band edges, with BoltzTraP2's limit on the Fermi function's argument (fd._FD_XMAX) set to 60. For the second set, our script finds the mean squared velocity at each energy in bins of 0.005 meV, on up to eight randomly shifted k-meshes.", "BoltzTraP2 interpolated the bands from 525 k-points that symmetry leaves distinct, and misses further points near the edges by about 1 meV. The crystal's lattice planes lie up to 8.0 Å apart, so each k-point near a band edge was put on a line of 12 across the zone, at right angles to those planes. As a check, the sums were repeated with lines of half as many, and with a Fourier series that is smoother from one line to the next, each time with other random shifts. That changes the given tables of Seebeck coefficients and conductivities by 5% or less, with a coefficient's size taken as at least 86 μV/K and at most 500."]}, "run_times": {"this_property": ["r²SCAN+SOC single point with band energies, 4 runs (18 atoms, 40 k-points): from 10 s (bands at 4 k-points) to 20 s (bands at 125 k-points) on 16 vCPUs, summing to 61 s.", "Gaussian-process model of a hybrid's correction to the bands, 3 runs: 2 s each on 4 vCPUs (AMD EPYC), summing to 6 s.", "HSE06+SOC single point with band energies, 2 runs (18 atoms, 18 k-points, light settings): 48 s (bands at 14 k-points) and 2.4 min (bands at 18 k-points) on 16 vCPUs.", "r²SCAN+SOC single point with band energies, 3 runs (18 atoms, 40 k-points, bands at 128 k-points): 64 to 82 s each on 16 vCPUs (Intel Xeon), summing to 3.6 min.", "BoltzTraP2, band interpolation and Boltzmann transport, 3 runs (18 atoms, 14 bands): from 27 s to 36 s (both of those: 525 irreducible k-points) on 4 vCPUs (AMD EPYC), summing to 92 s.", "BoltzTraP2, band interpolation and search for valleys (18 atoms, 14 bands, 147 irreducible k-points): 5 s on 4 vCPUs (AMD EPYC).", "Together these used 2.2 vCPU-hours."]}}